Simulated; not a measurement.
{"formula": "As4S3", "space_group": "Pnma", "property": "Bader charges", "method": {"name": "r²SCAN+rVV10, with Bader's analysis of the density", "program": "our DFT code", "known_error": "In our tests on over 100 crystals, our DFT code's and VASP's mean charges of an element differed by 0.01 e in the median, and by about 0.3 e at most, in perchlorates, where our DFT code's match a calculation with all the electrons."}, "notes": ["Sites are numbered by element in the order of the structure's list, and are given only where an element's atoms differ by 0.05 e or more.", "A Bader charge is not an oxidation state: in a salt it's usually smaller, and in an alloy it also counts how the atoms share the space.", "Our own script averages the atoms' charges, and gives any maximum of the density on a bond between two like atoms of a non-metal or metalloid to those atoms.", "The remaining notes are on the crystal's structure and ground state.", "In a crystal of molecules, the gap in r²SCAN+rVV10 was typically 35 to 45% narrower than by G₀W₀ in our tests."], "values": {"mean_charges_e": {"As": 0.44, "S": -0.59}, "charges_of_unlike_sites_e": {"As1": 0.33, "As2": 0.84, "As3": 0.31}, "mean_basin_volumes_Å3": {"As": 24.8, "S": 28.7}}, "structure": {"cell": {"a": 9.148, "b": 7.949, "c": 10.197}, "sites": [["As", "4c", 0.02, 0.25, 0.0722], ["As", "4c", 0.1577, 0.25, 0.5593], ["As", "8d", 0.1483, 0.5929, 0.7805], ["S", "4c", 0.3963, 0.25, 0.6149], ["S", "8d", 0.1655, 0.0375, 0.4134]], "relaxed_in": "r²SCAN+rVV10", "starting_structure": "a measured one from the Crystallography Open Database"}, "ground_state": {"method": "r²SCAN+rVV10", "program": "our DFT code", "energy_above_hull_meV_per_atom": 16, "magnetic_order": "none"}, "run_times": {"this_property": ["Our DFT code, r²SCAN+rVV10 single point with Bader charges (28 atoms, 54 k-points): 34 s on 16 vCPUs (Intel Xeon)."]}}